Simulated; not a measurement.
{"formula": "Ba2MgSi2O7", "space_group": "P-42_1m", "property": "lattice thermal conductivity", "of": {"temperature_K": 300}, "method": {"name": "the phonons' Boltzmann equation with three-phonon, four-phonon and isotope scattering, and wave-like tunnelling between branches, on forces from r²SCAN", "program": "The DFT code, phono3py 4.13 and FourPhonon 1.3, with our own scripts for the force constants", "known_error": "In our test of r²SCAN near 300 K on 44 crystals that are bonded in three dimensions, it lay typically 13% above single crystals' measured values and 50% above polycrystals', and one in ten was off by a factor of 2."}, "notes": ["The crystal is taken as perfectly ordered, and any mixing of its elements on one kind of site, as in a solid solution, would usually lower the conductivity, and greatly if their masses differ widely.", "The conductivity is a mean over directions, for the perfect lattice as it is at 0 K, whether or not that survives to this temperature.", "The force constants were fitted to the forces in 58 randomly displaced supercells, with Born charges found by perturbation theory with r²SCAN.", "The strongest bonds set the cubic forces' share, which says little of a loosely held atom.", "The carriers' medians are weighted by the heat that each mode carries, and that of the free path needn't be the product of the other two. These medians follow whichever modes still carry the heat, so more scattering can raise them.", "Branches are counted from the lowest at each wavevector.", "The phonons' mesh has 225 wavevectors, and a listed mode's share of the heat is that of all its equivalent wavevectors together. The modes nearest Γ also stand for the longer waves that the mesh misses, so their shares, and those of the lowest frequencies, depend on the mesh.", "Tunnelling between branches is in the conductivity, and is left out of the shares of the heat and of the medians.", "The grains' walls are taken to scatter every phonon. The values by axis within one grain have the bulk crystal's tunnelling.", "Wavevectors q are in the reciprocal axes of the conventional cell.", "The remaining notes are on the crystal's structure and ground state.", "The gap in r²SCAN is typically 20 to 30% too narrow, by our tests."], "values": {"conductivity_W_per_m_K": 3.6, "conductivity_by_axis_W_per_m_K": {"a": 4.1, "b": 4.1, "c": 2.7}, "isotopically_pure_conductivity_W_per_m_K": 3.7, "conductivity_in_100_nm_grains_W_per_m_K": 2.4, "conductivity_by_axis_within_one_100_nm_grain_W_per_m_K": {"a": 2.7, "b": 2.7, "c": 1.8}, "frequency_below_which_heat_is_carried_in_100_nm_grains_cm-1": {"50%": 61, "90%": 376}, "percent_of_heat_by_the_lowest_three_branches_in_100_nm_grains": 57, "lattice_thermal_diffusivity_mm2_per_s": 1.9, "isochoric_heat_capacity_MJ_per_m3_K": 1.93, "heat_carriers": {"median_free_path_nm": 45, "median_speed_km_per_s": 2.6, "median_lifetime_ps": 16, "percent_of_heat_capacity_that_carries_half_the_heat": 0.5}, "frequency_below_which_heat_is_carried_cm-1": {"50%": 45, "90%": 296}, "percent_of_heat_by_frequency_cm-1": {"0 to 50": 54, "50 to 100": 25, "100 to 150": 4, "150 to 200": 3, "200 to 250": 2, "250 to 300": 3, "300 to 350": 2, "350 to 400": 2, "400 to 450": 0, "450 to 500": 3, "over 500": 3}, "percent_of_heat_by_branch": {"1": 26, "2": 28, "3": 18, "4": 4, "5": 1, "6": 1, "7 to 72": 22}, "modes_that_carry_the_most_heat": [{"branch": 2, "at": "q = (1/5, 0, 0)", "equivalent_wavevectors": 4, "frequency_cm-1": 27, "speed_km_per_s": 3.2, "lifetime_ps": 100, "percent_of_heat": 12.7}, {"branch": 3, "at": "q = (1/5, 0, 0)", "equivalent_wavevectors": 4, "frequency_cm-1": 45, "speed_km_per_s": 4.8, "lifetime_ps": 27, "percent_of_heat": 7.8}, {"branch": 1, "at": "q = (1/5, 0, 1/9)", "equivalent_wavevectors": 8, "frequency_cm-1": 31, "speed_km_per_s": 2.6, "lifetime_ps": 56, "percent_of_heat": 7.6}, {"branch": 2, "at": "q = (1/5, 0, 1/9)", "equivalent_wavevectors": 8, "frequency_cm-1": 35, "speed_km_per_s": 3.0, "lifetime_ps": 22, "percent_of_heat": 4.0}, {"branch": 3, "at": "q = (0, 0, 1/9)", "equivalent_wavevectors": 2, "frequency_cm-1": 39, "speed_km_per_s": 5.6, "lifetime_ps": 26, "percent_of_heat": 3.9}, {"branch": 1, "at": "q = (1/5, 1/5, 0)", "equivalent_wavevectors": 4, "frequency_cm-1": 33, "speed_km_per_s": 2.6, "lifetime_ps": 48, "percent_of_heat": 3.3}, {"branch": 1, "at": "q = (1/5, 0, 0)", "equivalent_wavevectors": 4, "frequency_cm-1": 26, "speed_km_per_s": 3.1, "lifetime_ps": 23, "percent_of_heat": 2.8}, {"branch": 3, "at": "q = (1/5, 1/5, 0)", "equivalent_wavevectors": 4, "frequency_cm-1": 63, "speed_km_per_s": 4.1, "lifetime_ps": 16, "percent_of_heat": 2.7}], "heat_capacity_weighted_anharmonic_linewidth_percent_of_frequency": 2.0, "cubic_forces_at_classical_thermal_displacements_percent_of_harmonic": 14, "four_phonon_percent_of_heat_carrying_phonons_scattering": 5, "tunnelling_percent_of_conductivity": 11}, "structure": {"cell": {"a": 8.214, "c": 5.424}, "sites": [["Ba", "4e", 0.1648, 0.6648, 0.4899], ["Mg", "2a", 0, 0, 0], ["Si", "4e", 0.3629, 0.8629, 0.0448], ["O", "2c", 0, 0.5, 0.8616], ["O", "4e", 0.3593, 0.8593, 0.7487], ["O", "8f", 0.0778, 0.1944, 0.8226]], "relaxed_in": "r²SCAN", "starting_structure": "a calculated one from the Materials Project"}, "ground_state": {"method": "r²SCAN", "program": "dft", "energy_above_hull_meV_per_atom": 0, "magnetic_order": "none"}, "notes_on_the_results": {"notes": ["The conductivity would be 5% higher without four-phonon scattering, and unchanged in the relaxation-time approximation.", "Our own correction for the longest sound waves, which phono3py's mesh samples poorly, gives 19% of the conductivity.", "Tunnelling isn't calculated again for the mean values without four-phonon scattering, with one isotope of each element and in grains, but is held at 0.39 W/(m K).", "By the fitted force constants, the lowest optical mode at Γ is 64 cm⁻¹, moving the atoms mostly perpendicular to c, with 96% of its kinetic energy on Ba; and the lowest mode of the waves that double the cell, at X, is 58 cm⁻¹, moving the atoms mostly perpendicular to c, with 74% of its kinetic energy on Ba and 16% on O.", "A separate calculation of its harmonic spectrum, by frozen waves, found no imaginary mode at its own wavevectors."]}, "run_times": {"this_property": ["Drawing of randomly displaced supercells: 2 s on 4 vCPUs (Intel Xeon).", "r²SCAN single point, 62 runs: from 9 s (72 atoms, 4 k-points) to 39 s (120 atoms, 2 k-points) on 16 vCPUs, summing to 16 min.", "r²SCAN DFPT permittivity and Born charges with their ground state (24 atoms, 24 k-points, further k-points of its own for the field's response): 16 s on 16 vCPUs (AMD EPYC).", "phono3py and FourPhonon, phonon Boltzmann transport with three-phonon scattering and randomly sampled four-phonon processes, after a fit of force constants to given forces (24 atoms, 225 three-phonon q-points): 3.2 min on 16 vCPUs (Intel Xeon).", "Together these used 5.2 vCPU-hours."]}}